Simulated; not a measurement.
{"formula": "CdV2O6", "space_group": "Pbcn", "property": "Bader charges", "method": {"name": "r²SCAN, with Bader's analysis of the density", "program": "our DFT code", "known_error": "In our tests on over 100 crystals, our DFT code's and VASP's mean charges of an element differed by 0.01 e in the median, and by about 0.3 e at most, in perchlorates, where our DFT code's match a calculation with all the electrons."}, "notes": ["Sites are numbered by element in the order of the structure's list, and are given only where an element's atoms differ by 0.05 e or more.", "A Bader charge is not an oxidation state: in a salt it's usually smaller, and in an alloy it also counts how the atoms share the space.", "Our own script averages the atoms' charges, and gives any maximum of the density on a bond between two like atoms of a non-metal or metalloid to those atoms.", "The remaining notes are on the crystal's structure and ground state.", "The measured crystal that matches it was made under high pressure, and may be only metastable at normal pressure.", "A real form can lie above another if it is made at high pressure or temperature. DFT can also misrank two forms, as r²SCAN puts rutile above anatase, and hcp Co above bcc.", "In our tests on thirteen oxides of pentavalent V, the gap in r²SCAN was from 13% narrower than the measured one to 30% wider, and more often wider."], "structure": {"cell": {"a": 14.141, "b": 5.76, "c": 4.891}, "sites": [["Cd", "4c", 0, 0.2184, 0.25], ["V", "8d", 0.1667, 0.3123, 0.7282], ["O", "8d", 0.0904, 0.117, 0.616], ["O", "8d", 0.1055, 0.4227, 0.017], ["O", "8d", 0.2467, 0.3484, 0.3974]], "relaxed_in": "r²SCAN", "starting_structure": "a measured one from the Crystallography Open Database"}, "values": {"mean_charges_e": {"Cd": 1.45, "V": 2.33, "O": -1.02}, "charges_of_unlike_sites_e": {"O1": -0.93, "O2": -1.07, "O3": -1.05}, "mean_basin_volumes_Å3": {"Cd": 13.5, "V": 6.5, "O": 12.2}}, "ground_state": {"method": "r²SCAN", "program": "our DFT code", "energy_above_hull_meV_per_atom": 22, "magnetic_order": "none"}, "notes_on_the_results": {"notes": ["The remaining notes are on the crystal's structure and ground state.", "The crystal lies 22 meV per atom above another structure of this formula, one from the Materials Project in space group C2/m."]}, "run_times": {"this_property": ["Our DFT code, r²SCAN single point with Bader charges (36 atoms, 100 k-points): 23 s on 16 vCPUs (Intel Xeon)."]}}